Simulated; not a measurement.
{"formula": "CuSe", "space_group": "P6_3mc", "property": "orbital make-up of the electronic states", "method": {"name": "r²SCAN, with Löwdin's projections of the states", "program": "our DFT code", "known_error": "In our tests on 61 crystals, our DFT code and VASP agreed within 0.05 eV on a centre and 1 point on a share nine times in ten, but another choice of orbitals often changes a share by 10 to 60% of itself, and typically moves a centre by 0.1 eV, or by 0.3 for an early metal's d and 0.7 for a metal's p."}, "notes": ["Our DFT code projects the states on free atoms' orbitals, made orthogonal by Löwdin's method, and our own script averages over energy, so counts and shares are approximate.", "A shell's centre is the mean energy of the middle 80% of its filled states, over all its element's atoms, and its marks are the means around their 10% and 90% points. Its count includes its share of the bonds, so a formally empty shell has one too.", "Energies are from the Fermi level, and states are counted down to −12 eV, or −17 for Se 4p. A shell may have gaps between its marks, so its centre is a mean and needn't be a level. Weight in a distant band can pull a mark far out, and the centre too.", "Densities of states are of both spins, and are converged to about 5%, except beside narrow peaks and in dips. Those at the Fermi level are averaged over about 0.1 eV, so beside a steep edge they take in its tail.", "The rest of the states lies in shells that aren't named, such as most elements' outer s, or in no orbital, as between the atoms. Most metals' empty p shells aren't projected on, so their neighbours' counts and shares take in part of that weight.", "These states are calculated without spin–orbit coupling, which would split Se 4p."], "structure": {"cell": {"a": 3.764, "c": 6.554}, "sites": [["Cu", "2b", "1/3", "2/3", 0], ["Se", "2b", "1/3", "2/3", 0.3589]], "relaxed_in": "r²SCAN", "starting_structure": "a calculated one from the Open Quantum Materials Database"}, "values": {"filled_shells": {"Cu 3d": {"electrons_per_atom": 9.6, "centre_eV": -2.62, "lower_mark_eV": -4.0, "upper_mark_eV": -1.1}, "Se 4p": {"electrons_per_atom": 4.7, "centre_eV": -3.16, "lower_mark_eV": -5.1, "upper_mark_eV": -0.5}}, "states_at_the_fermi_level_per_eV_per_atom": 0.73, "mean_states_per_eV_per_atom_in_ranges_from_the_fermi_level": {"−1.5 to 0 eV": 0.97, "−0.3 to 0 eV": 0.81, "0 to 0.3 eV": 0.69, "0 to 1.5 eV": 0.33}, "shares_at_the_fermi_level_percent": {"Se 4p": 61, "Cu 3d": 35, "the rest": 4}, "states_at_the_fermi_level_per_eV_per_atom_of_its_element": {"Cu 3d": 0.51, "Se 4p": 0.89}}, "ground_state": {"method": "r²SCAN", "program": "our DFT code", "energy_above_hull_meV_per_atom": 30, "magnetic_order": "none"}, "notes_on_the_results": {"notes": ["Within 1.5 eV of the Fermi level the density of states, per eV and atom and averaged over about 0.1 eV, is highest (1.23) at −0.60 eV. It stays above half of that from −2.78 to +0.28 eV, which reaches beyond those 1.5 eV. Within 1.5 eV of the Fermi level it is lowest (0.003) at the upper end of that range.", "The remaining notes are on the crystal's structure and ground state.", "The crystal lies 30 meV per atom above another structure of this formula, one from our own calculations in space group P-3m1.", "Another structure of this formula, one from the Materials Project in space group Cmcm, lies 11 meV per atom below the crystal."]}, "run_times": {"this_property": ["Our DFT code, r²SCAN single point with density of states (4 atoms, 726 k-points, 4,000-point k-mesh for the density of states): 50 s on 4 vCPUs (Intel Xeon)."]}}